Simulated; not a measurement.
{"formula": "NaNdO2", "space_group": "I4_1/amd", "property": "infrared spectrum", "method": {"name": "r²SCAN, from the harmonic vibrations at Γ and the Born charges", "program": "our DFT code", "known_error": "In our tests of r²SCAN on 200 measured infrared and Raman lines of 41 crystals, half of the frequencies were within 1.6% and nine in ten within 7%, soft ones worst, but no intensity was compared with a measurement; none of those tests used our PAW files with 4f in the core."}, "notes": ["Only a few kinds of bond are examined in naming a mode's motion, so it may also stretch others.", "The lines are at their harmonic, transverse frequencies. Stability away from Γ wasn't calculated. Intensities are areas, averaged over directions and for a mole of the formula as it's written. A relative one has the largest as 100, and is null where symmetry forbids the line. Brackets give the direction of the field that is absorbed. Only the main shares of the kinetic energy are given.", "The remaining notes are on the crystal's structure and ground state.", "Nd is calculated as trivalent, with its 4f electrons held in the core, so their moment and levels are left out. Its PAW file is pslibrary's, regenerated with an added f projector that was set by agreement with VASP.", "The gap in r²SCAN is usually too narrow, but the 4f levels that are left out, above all Pr's and Tb's, can really lie inside a wide gap, and make the real one narrower still."], "caution": "The crystal's structure or ground state is in some doubt; see the notes after the results.", "structure": {"origin_choice": 2, "cell": {"a": 4.748, "c": 10.958}, "sites": [["Na", "4a", 0, 0.75, 0.125], ["Nd", "4b", 0, 0.25, 0.375], ["O", "8e", 0, 0.25, 0.1552]], "relaxed_in": "r²SCAN", "starting_structure": "a calculated one from the Materials Project"}, "values": {"infrared_active_lines": 5, "strongest_line_cm-1": 275, "its_intensity_km_per_mol": 1156, "total_intensity_km_per_mol": 2931, "highest_polar_longitudinal_frequency_cm-1": 570, "lines": [{"frequency_cm-1": 78, "symmetry": "A2u (∥ c)", "relative_intensity": 10, "raman_active": false, "kinetic_energy": "Na 87%"}, {"frequency_cm-1": 89, "symmetry": "B1g", "relative_intensity": null, "raman_active": true, "kinetic_energy": "Na 87%"}, {"frequency_cm-1": 115, "symmetry": "Eg", "relative_intensity": null, "raman_active": true, "kinetic_energy": "Nd 86%"}, {"frequency_cm-1": 195, "symmetry": "B1g", "relative_intensity": null, "raman_active": true, "kinetic_energy": "Nd 92%"}, {"frequency_cm-1": 209, "symmetry": "Eg", "relative_intensity": null, "raman_active": true, "kinetic_energy": "Na 45%, O 42%"}, {"frequency_cm-1": 220, "symmetry": "Eu (⊥ c)", "relative_intensity": 13, "raman_active": false, "kinetic_energy": "Na 57%, Nd 24%, O 19%"}, {"frequency_cm-1": 264, "symmetry": "A2u (∥ c)", "relative_intensity": 64, "raman_active": false, "kinetic_energy": "O 77%, Nd 21%", "motion": "stretches Nd–O"}, {"frequency_cm-1": 268, "symmetry": "Eg", "relative_intensity": null, "raman_active": true, "kinetic_energy": "O 53%, Na 47%", "motion": "stretches Na–O"}, {"frequency_cm-1": 275, "symmetry": "Eu (⊥ c)", "relative_intensity": 100, "raman_active": false, "kinetic_energy": "O 67%, Na 31%", "motion": "stretches Na–O"}, {"frequency_cm-1": 344, "symmetry": "Eu (⊥ c)", "relative_intensity": 66, "raman_active": false, "kinetic_energy": "O 98%", "motion": "stretches Nd–O"}, {"frequency_cm-1": 370, "symmetry": "A1g", "relative_intensity": null, "raman_active": true, "kinetic_energy": "O 100%", "motion": "stretches Nd–O"}, {"frequency_cm-1": 376, "symmetry": "B1g", "relative_intensity": null, "raman_active": true, "kinetic_energy": "O 92%", "motion": "stretches Nd–O"}, {"frequency_cm-1": 387, "symmetry": "Eg", "relative_intensity": null, "raman_active": true, "kinetic_energy": "O 99%", "motion": "stretches Nd–O"}, {"frequency_cm-1": 391, "symmetry": "B2u", "relative_intensity": null, "raman_active": false, "kinetic_energy": "O 100%", "motion": "stretches Nd–O"}]}, "ground_state": {"method": "r²SCAN", "program": "our DFT code", "energy_above_hull_meV_per_atom": 0, "magnetic_order_without_4f_moments": "none"}, "notes_on_the_results": {"notes": ["By symmetry, the optical modes are A1g + 3B1g + 4Eg, seen in Raman spectra alone; 2A2u + 3Eu, seen in infrared spectra alone; and B2u, seen in neither.", "The Born charges, as means over directions and each element's atoms, are 1.04 for Na, 3.88 for Nd and −2.46 for O. A line's dipole needn't follow from the mean Born charges, since their principal values run from −3.54 to −1.42 for O.", "The remaining notes are on the crystal's structure and ground state.", "Learned potentials relaxed some other structures of this formula and put them higher, and DFT didn't calculate them, so one may still be lower."]}, "run_times": {"this_property": ["Our DFT code, r²SCAN DFPT Γ-point phonons, permittivity and Born charges with their ground state (8 atoms, 75 k-points, 144-point k-mesh for the field's response in a reduced basis, 384-point k-mesh for the sum of the electric susceptibility): 2.5 min on 4 vCPUs (Intel Xeon 6975P-C)."]}}